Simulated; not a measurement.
{"material": "amorphous SiO₂/largely crystalline HfO₂ with an oxide layer of 75% Nb and 25% Th", "family": "dipole layers between amorphous silica and largely crystalline hafnia", "design": {"dopant": "Nb", "codopant": "Th", "share": 25}, "added_cations_1e14_per_cm2": {"Nb": 5.44, "Th": 1.81}, "method": "Learned potentials made this structure. NEP89 quenched the two films, and PET-MAD relaxed them, and then, with every mass set to 25 u, melted the middle of the stack at 5000 K, held it at 3200 K for 4.5 ps, cooled it to 1400 K in 9 ps and then to 100 K, and relaxed it. r²SCAN at 500 eV (PAW, Γ point, dipole correction) then relaxed it for up to 12 steps, towards 0.12 eV/Å. Atoms tagged 0 stayed where the potentials put them, and those tagged 2 moved as one body. The undoped stacks' and crystalline oxides' values were calculated beforehand in the DFT code, with the same PAW files. A threshold shift is the vacuum step of a blank, which is the same stack with a layer of HfO₂, less this stack's.", "check_against_measurements": "This method missed its check: for six elements, differences between mean shifts were 0.32 V off, where 0.25 was allowed and predicting no change gives 0.44. That supports a large change's direction, and not its size. The other quantities are unchecked. No measured shift was compared for Nb. No measured shift was compared for Th.", "limits": "There is no silicon channel, gate metal or fixed charge, and the layer was put at the interface by hand. The potentials have no explicit long-range electrostatics. PET-MAD's energies favour large dipoles more than r²SCAN's do, so it probably exaggerates differences between layers. The slab's free faces can set its gap. The melt's height is fixed by an assumed volume for each oxide, which the added thickness mostly repeats.", "note": "This is one small glass. Its step scatters from glass to glass by 0.6 to 1.2 V, depending on the layer, so only the mean of many is a prediction. A state's shares are as the DFT code divides it among the atoms, and another division would give other shares.", "zero_of_the_shifts": "The blank only adds HfO₂ to HfO₂, which should shift nothing, yet its vacuum step lies 0.26 ± 0.05 V from that of the stack with no layer, for an unknown cause. So the zero of these shifts is unsure by about that much, and those from the blank were mostly more negative than the measured ones. This layer's mean shift is negative from the blank and positive from the stack with no layer, so the calculation doesn't show which way it moves a threshold.", "threshold_shift_of_all_cells_V": {"mean": -0.131, "standard_error": 0.058, "cells": 126, "mean_from_the_stack_with_no_layer": 0.15}, "r2SCAN": {"vacuum_step_hafnia_less_silica_eV": -1.106, "slab_gap_eV": 3.627, "highest_filled_state_shares": {"Si": 0.0, "O": 0.95, "Hf": 0.04, "Th": 0.0, "Nb": 0.0}, "lowest_empty_state_shares": {"Si": 0.0, "O": 0.31, "Hf": 0.06, "Th": 0.01, "Nb": 0.62}, "threshold_shift_V": -0.135, "largest_force_left_eV_per_angstrom": 0.109, "dopants": {"Nb": {"effective_coordination_number": 4.26, "oxygen_bond_angstrom": 1.891, "share_of_its_oxygens_on_Si": 0.29, "share_of_its_oxygens_on_Hf": 0.29}, "Th": {"effective_coordination_number": 5.69, "oxygen_bond_angstrom": 2.328, "share_of_its_oxygens_on_Si": 0.09, "share_of_its_oxygens_on_Hf": 0.45}}, "Si_O_Si_bridges": 44, "oxygens_on_one_Si": 8, "O_O_bonds": 0}, "structure_from_the_learned_potentials": {"cell_angstrom": [10.5, 10.5, 30.0], "elements": "Si Si O O O O Si Si O Si Si Si O O Si O O O O O Si Si Si O Si Si O O Si Si O Si O O O O O Si Si O O O O O O O O O O O Si O Si O O O Si O O O Si O O O O O O O O Si Si O O O O O Hf Hf Hf O O O Hf O O O O O Hf O Hf O Hf O O O O Hf O O Hf O Hf Hf Hf O O Hf Hf O Hf O O O O O Hf O O O O O Hf Hf Hf O Hf O Hf O O O O O O Hf O O O O O Hf O Hf O O Th Th O O O Nb O O O O Nb O Nb O O O O Nb O O Nb O O O Nb", "tags": "111011101000100000101010100111110001000011100110010010100101111001100101112111111212122221212121122212221112112222121112212121122211112222221121111111111111111111111111111", "positions_angstrom": [[0.173, 0.412, 11.128], [8.184, 1.012, 9.29], [1.947, 5.752, 9.678], [2.651, 1.291, 7.314], [4.446, 9.424, 13.802], [8.42, 7.896, 12.442], [4.364, 8.501, 12.463], [8.625, 1.405, 6.205], [5.192, 3.423, 15.552], [2.862, 2.906, 7.245], [1.826, 6.92, 8.598], [10.411, 3.842, 6.155], [6.353, 6.191, 11.821], [6.499, 3.457, 7.478], [7.624, 4.631, 7.522], [4.256, 3.054, 6.323], [7.015, 5.874, 6.698], [8.949, 10.359, 5.782], [5.927, 8.736, 11.981], [7.37, 8.236, 5.657], [9.084, 9.232, 13.089], [3.783, 0.12, 7.352], [2.858, 4.473, 10.033], [3.461, 9.398, 6.321], [7.065, 7.621, 11.628], [7.291, 8.768, 8.863], [8.755, 1.414, 7.848], [5.603, 1.662, 13.541], [4.769, 2.982, 14.054], [8.334, 3.871, 10.247], [7.897, 10.339, 13.261], [4.878, 5.57, 12.103], [2.096, 7.242, 5.452], [6.136, 8.044, 7.973], [7.091, 1.838, 5.719], [4.064, 6.896, 12.647], [9.135, 4.276, 7.068], [0.604, 6.722, 5.939], [6.324, 7.329, 6.509], [3.176, 3.6, 8.703], [0.258, 1.841, 11.881], [10.349, 9.782, 12.241], [7.676, 2.384, 10.004], [7.843, 4.937, 9.086], [9.776, 2.42, 5.573], [7.531, 7.842, 10.119], [1.66, 8.334, 9.375], [1.421, 3.504, 6.738], [3.222, 7.095, 7.774], [9.971, 3.733, 10.195], [3.409, 7.758, 6.296], [8.639, 8.682, 7.904], [8.813, 4.398, 13.221], [4.869, 7.239, 5.788], [3.397, 9.049, 11.293], [10.0, 7.893, 5.674], [8.78, 8.806, 6.255], [1.588, 0.178, 10.368], [7.026, 10.352, 9.111], [8.013, 4.289, 11.791], [0.425, 3.4, 11.48], [4.933, 4.317, 13.124], [1.978, 3.654, 11.122], [5.224, 0.85, 7.127], [3.758, 9.966, 8.813], [10.389, 4.27, 12.754], [4.228, 4.996, 10.728], [0.204, 5.249, 5.318], [0.657, 6.54, 7.556], [2.635, 9.513, 9.937], [5.748, 2.313, 6.606], [9.417, 0.382, 10.118], [3.655, 2.522, 20.797], [6.208, 2.59, 20.976], [7.908, 2.496, 24.676], [7.751, 6.154, 17.025], [7.488, 2.499, 19.28], [4.81, 4.261, 20.617], [5.014, 7.789, 20.552], [2.248, 5.906, 17.339], [6.478, 0.247, 15.771], [2.658, 6.0, 24.67], [7.398, 5.886, 19.029], [10.349, 2.498, 24.619], [0.886, 5.946, 21.056], [7.91, 5.994, 24.671], [2.651, 9.499, 24.674], [10.303, 7.751, 22.662], [9.054, 7.747, 24.249], [0.971, 4.226, 19.136], [6.467, 9.495, 23.149], [0.942, 2.412, 20.931], [9.055, 0.744, 24.251], [8.961, 9.359, 20.154], [7.58, 4.242, 22.86], [9.138, 0.678, 16.021], [0.86, 0.637, 18.866], [3.801, 0.747, 24.249], [5.053, 0.746, 22.664], [7.582, 0.743, 22.863], [2.232, 2.455, 19.331], [5.054, 7.745, 22.662], [3.801, 7.748, 24.246], [3.804, 4.248, 24.251], [9.979, 0.677, 20.404], [6.145, 9.547, 20.993], [8.931, 2.432, 20.79], [1.218, 6.0, 23.143], [10.123, 7.838, 20.607], [6.236, 5.888, 20.92], [6.468, 5.994, 23.148], [7.581, 7.747, 22.861], [5.053, 4.246, 22.666], [10.305, 0.747, 22.663], [0.94, 9.578, 21.004], [10.35, 5.999, 24.616], [2.161, 5.966, 19.446], [5.989, 4.238, 18.798], [3.473, 4.24, 18.999], [2.331, 7.751, 22.855], [2.332, 0.75, 22.858], [3.354, 0.743, 19.07], [6.466, 2.493, 23.149], [4.62, 4.229, 17.24], [1.215, 9.5, 23.144], [0.993, 7.724, 19.154], [4.82, 0.716, 20.55], [10.345, 9.5, 24.618], [1.218, 2.499, 23.146], [2.656, 2.499, 24.675], [7.569, 2.821, 17.136], [8.816, 8.595, 17.054], [6.999, 8.097, 14.907], [8.938, 6.278, 20.27], [5.092, 9.495, 24.617], [9.054, 4.244, 24.246], [5.098, 2.495, 24.623], [5.1, 5.999, 24.622], [7.903, 9.496, 24.682], [2.332, 4.249, 22.86], [6.45, 7.71, 19.072], [10.036, 4.212, 20.524], [10.304, 4.245, 22.661], [2.243, 9.524, 19.326], [1.3, 0.879, 15.347], [8.407, 3.093, 14.13], [0.233, 9.604, 16.332], [7.214, 9.733, 18.129], [5.159, 8.985, 17.015], [2.83, 7.461, 15.217], [6.016, 1.004, 18.932], [8.824, 2.464, 15.889], [3.596, 7.656, 18.908], [3.681, 6.02, 20.806], [10.466, 6.899, 15.916], [4.79, 6.112, 16.849], [8.354, 7.132, 15.545], [3.691, 9.407, 20.738], [1.594, 6.128, 15.651], [3.222, 2.466, 14.146], [0.034, 3.17, 16.185], [2.848, 2.831, 17.054], [2.285, 9.105, 17.253], [6.157, 10.397, 14.09], [8.593, 4.207, 19.089], [1.797, 4.525, 14.777], [1.864, 2.612, 15.491], [8.572, 5.685, 14.179], [9.675, 8.747, 14.502], [8.662, 0.94, 18.788], [3.842, 7.822, 16.943]]}, "structure_after_r2SCAN": {"cell_angstrom": [10.5, 10.5, 30.0], "elements": "Si Si O O O O Si Si O Si Si Si O O Si O O O O O Si Si Si O Si Si O O Si Si O Si O O O O O Si Si O O O O O O O O O O O Si O Si O O O Si O O O Si O O O O O O O O Si Si O O O O O Hf Hf Hf O O O Hf O O O O O Hf O Hf O Hf O O O O Hf O O Hf O Hf Hf Hf O O Hf Hf O Hf O O O O O Hf O O O O O Hf Hf Hf O Hf O Hf O O O O O O Hf O O O O O Hf O Hf O O Th Th O O O Nb O O O O Nb O Nb O O O O Nb O O Nb O O O Nb", "tags": "111011101000100000101010100111110001000011100110010010100101111001100101112111111212122221212121122212221112112222121112212121122211112222221121111111111111111111111111111", "positions_angstrom": [[0.198, 0.376, 11.12], [8.197, 0.998, 9.291], [1.943, 5.746, 9.673], [2.651, 1.291, 7.314], [4.468, 9.317, 13.82], [8.472, 7.78, 12.371], [4.388, 8.407, 12.473], [8.625, 1.405, 6.205], [5.261, 3.279, 15.458], [2.862, 2.906, 7.245], [1.826, 6.92, 8.598], [10.411, 3.842, 6.155], [6.366, 6.123, 11.742], [6.499, 3.457, 7.478], [7.624, 4.631, 7.522], [4.256, 3.054, 6.323], [7.015, 5.874, 6.698], [8.949, 10.359, 5.782], [5.962, 8.656, 12.012], [7.37, 8.236, 5.657], [9.135, 9.114, 13.024], [3.783, 0.12, 7.352], [2.84, 4.458, 10.034], [3.461, 9.398, 6.321], [7.086, 7.548, 11.596], [7.291, 8.768, 8.863], [8.755, 1.414, 7.848], [5.706, 1.488, 13.486], [4.877, 2.823, 13.953], [8.332, 3.84, 10.213], [7.968, 10.227, 13.209], [4.916, 5.478, 12.083], [2.096, 7.242, 5.452], [6.136, 8.044, 7.973], [7.091, 1.838, 5.719], [4.117, 6.798, 12.672], [9.135, 4.276, 7.068], [0.604, 6.722, 5.939], [6.324, 7.329, 6.509], [3.176, 3.6, 8.703], [0.264, 1.799, 11.894], [10.39, 9.696, 12.179], [7.658, 2.364, 9.98], [7.843, 4.937, 9.086], [9.776, 2.42, 5.573], [7.532, 7.827, 10.095], [1.662, 8.333, 9.371], [1.421, 3.504, 6.738], [3.222, 7.095, 7.774], [9.964, 3.664, 10.167], [3.409, 7.758, 6.296], [8.639, 8.682, 7.904], [8.777, 4.351, 13.162], [4.869, 7.239, 5.788], [3.446, 8.955, 11.274], [10.0, 7.893, 5.674], [8.78, 8.806, 6.255], [1.632, 0.16, 10.393], [7.026, 10.352, 9.111], [7.998, 4.268, 11.736], [0.409, 3.358, 11.466], [5.046, 4.179, 13.04], [1.955, 3.629, 11.106], [5.224, 0.85, 7.127], [3.758, 9.966, 8.813], [10.362, 4.244, 12.723], [4.213, 4.952, 10.721], [0.204, 5.249, 5.318], [0.657, 6.54, 7.556], [2.662, 9.485, 9.95], [5.748, 2.313, 6.606], [9.447, 0.377, 10.099], [3.658, 2.419, 20.651], [6.213, 2.481, 20.833], [7.905, 2.381, 24.53], [7.707, 6.093, 16.91], [7.514, 2.375, 19.135], [4.817, 4.146, 20.469], [5.014, 7.672, 20.407], [2.229, 5.81, 17.194], [6.548, 0.159, 15.752], [2.656, 5.886, 24.524], [7.396, 5.771, 18.913], [10.347, 2.384, 24.473], [0.894, 5.831, 20.908], [7.907, 5.88, 24.525], [2.649, 9.385, 24.528], [10.301, 7.637, 22.516], [9.052, 7.633, 24.103], [0.972, 4.113, 18.984], [6.465, 9.381, 23.003], [0.951, 2.293, 20.776], [9.053, 0.63, 24.105], [8.974, 9.239, 20.022], [7.578, 4.128, 22.713], [9.218, 0.592, 15.814], [0.864, 0.507, 18.71], [3.799, 0.632, 24.103], [5.051, 0.631, 22.518], [7.58, 0.629, 22.717], [2.246, 2.348, 19.184], [5.052, 7.63, 22.516], [3.799, 7.634, 24.1], [3.802, 4.133, 24.104], [9.987, 0.562, 20.258], [6.156, 9.438, 20.836], [8.945, 2.308, 20.647], [1.216, 5.886, 22.997], [10.132, 7.726, 20.464], [6.246, 5.77, 20.783], [6.465, 5.88, 23.002], [7.579, 7.632, 22.715], [5.051, 4.132, 22.52], [10.303, 0.632, 22.517], [0.949, 9.467, 20.869], [10.348, 5.885, 24.47], [2.173, 5.86, 19.302], [5.994, 4.141, 18.638], [3.476, 4.142, 18.856], [2.329, 7.636, 22.709], [2.33, 0.636, 22.711], [3.361, 0.632, 18.948], [6.464, 2.378, 23.003], [4.622, 4.13, 17.092], [1.213, 9.386, 22.998], [1.003, 7.618, 19.013], [4.834, 0.611, 20.405], [10.343, 9.386, 24.472], [1.216, 2.384, 23.0], [2.654, 2.385, 24.529], [7.668, 2.718, 17.021], [8.87, 8.511, 16.943], [7.028, 8.125, 14.81], [8.948, 6.178, 20.13], [5.09, 9.381, 24.47], [9.052, 4.13, 24.1], [5.096, 2.381, 24.477], [5.098, 5.885, 24.476], [7.901, 9.382, 24.536], [2.33, 4.134, 22.713], [6.439, 7.587, 18.936], [10.05, 4.103, 20.377], [10.302, 4.13, 22.514], [2.256, 9.412, 19.212], [1.379, 0.76, 15.211], [8.363, 3.031, 14.026], [0.292, 9.528, 16.213], [7.214, 9.603, 18.01], [5.133, 8.851, 16.88], [2.666, 7.423, 15.104], [6.03, 0.891, 18.794], [8.886, 2.374, 15.739], [3.601, 7.521, 18.764], [3.686, 5.904, 20.672], [10.386, 6.651, 15.835], [4.738, 5.996, 16.623], [8.355, 7.068, 15.461], [3.705, 9.285, 20.6], [1.547, 5.98, 15.508], [3.322, 2.318, 14.0], [0.107, 3.083, 15.974], [2.888, 2.712, 16.913], [2.316, 9.034, 17.16], [6.24, 10.221, 14.086], [8.593, 4.101, 18.979], [1.946, 4.406, 14.627], [1.956, 2.495, 15.32], [8.486, 5.636, 14.096], [9.743, 8.576, 14.415], [8.671, 0.805, 18.646], [3.806, 7.711, 16.784]]}, "run_times": ["melt and quench of 2 cells with the learned potential PET-MAD, 64 runs (171 atoms): 2,318 to 5,538 s each on 4 vCPUs (AMD EPYC, Intel Xeon).", "r²SCAN relaxation, 128 runs (171 atoms): 137 to 704 s each on 16 vCPUs (AMD EPYC, Intel Xeon).", "HSE06 single point, 4 runs (171 atoms): 494 to 1,164 s each on 16 vCPUs (AMD EPYC, Intel Xeon)."]}